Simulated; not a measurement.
{"material": "amorphous Y₀.₉Hf₀.₁O₁.₅₅ on Ge", "family": "amorphous oxides melted in DFT on cubic channels", "design": {"channel": "Ge", "host": "Y", "guest": "Hf", "share": 0.1, "nitrogen": 0}, "what": "one periodic stack of amorphous Y₀.₉Hf₀.₁O₁.₅₅ and Ge(001), with two interfaces", "formula": "Hf5Y42Ge88O89", "method": "A stack is periodic, with two abrupt interfaces on Ge(001), and has no native oxide, interlayer, hydrogen or fixed charge. The insulator has just enough extra anions to take the electrons of the faces' cut bonds. The insulator was first melted and quenched between the faces by the learned potential PET-MAD. It was melted again by Langevin dynamics in r²SCAN (420 eV, Γ point, steps of 3 fs, every mass set to 25 u), for 3.6 ps at 4500 K, and cooled over 8.1 ps. The channel was held as the potential had left it, and its outer three planes were freed below 1100 K. Then r²SCAN relaxed it for up to about eight steps at one k-point, with the channel's inner planes held, and lined up the two sides by the potentials at their atoms. The insulator's edges are medians over 6 cells of the glass alone, which PET-MAD quenched and r²SCAN relaxed. They are from PBE0 with 1/ε∞ of exact exchange, in one snapshot of PET-MAD's zero-point and 300 K vibrations. The channel's edges are HSE06's at r²SCAN's lattice, with the valence edge raised as spin–orbit coupling raises r²SCAN's. The code is our DFT code, but for the channel's lattice and spin–orbit shift and the glass's ε∞, which are VASP's.", "check_against_measurements": {"summary": "This method failed its check, on eight pairs whose measured values were already known, all by internal photoemission in one group. The insulator's conduction edge over the channel's valence edge was 0.46 eV off about its mean miss (root mean square), where 0.35 was asked. The same stacks gave about 0.6 without the DFT melt, and one value for every pair would give 0.22. The edge lay 0.4 eV too low on silicon, on average, with ZrO₂'s 0.9 eV too low, and 0.4 eV too high on Ge and GaAs. Barriers for holes weren't scored. The channel's gap, which the barrier for electrons subtracts, is unchecked, as are the density, the permittivity and the bonds.", "properties": {}}, "caveats": ["The channel's faces keep much of the shape that the potential gave them. In trials, about three quarters of silicon's bonds to the insulator outlasted the DFT melt, and a third of Ge's and GaAs's. A silica-rich glass may melt only in part, as half or more of a silica layer's bonds outlasted it too.", "A stack has a gap if r²SCAN gives it over 0.3 eV at its one k-point. The others are averaged in, and the mean is unsound if they are the majority.", "By our own rule, a cell is partly crystallised if its cations' strongest Bragg peak is over half a perfect crystal's. Glassy ones have 0.15 to 0.4 of it, and some lie between.", "The hybrid's gaps of these glasses can miss those of real films by about 2 eV either way. Silica's is 9.9 eV against a measured 8.9 (Afanas'ev and Stesmans, 2000)."], "this_stack": {"electron_barrier_ev": 2.064, "hole_barrier_ev": 3.064, "r2scan_gap_at_one_k_point_ev": 0.837}, "mean_of_all_stacks": {"electron_barrier_ev": 2.352, "hole_barrier_ev": 2.776, "percent_with_a_gap": 100.0}, "partly_crystallised": false, "strongest_bragg_peak_of_the_cations": 0.241, "mean_atom_of_the_channel_faces": {"bonds_to_insulator_anions": 2.125, "bonds_to_insulator_cations": 0.0, "bonds_along_the_face": 0.0, "share_with_under_four_bonds": 0.062}, "largest_force_left_ev_angstrom": 0.227, "without_the_dft_melt": {"electron_barrier_ev": 2.153, "hole_barrier_ev": 2.975}, "share_of_face_bonds_that_outlasted_the_dft_melt": 0.43, "share_of_insulator_bonds_that_outlasted_it": 0.15, "oxygen_oxygen_bonds": 0, "structure_from_learned_potential": {"lattice_angstrom": [[11.361, 0.0, 0.0], [0.0, 11.361, 0.0], [0.0, 0.0, 31.436]], "sites_fractional": [["Ge", 0.034, 0.0102, 0.4548], ["Ge", 0.257, 0.2288, 0.4549], ["Ge", 0.014, 0.5185, 0.4504], ["Ge", 0.247, 0.7228, 0.4453], ["Ge", 0.5417, 0.04, 0.4598], ["Ge", 0.7704, 0.2528, 0.4729], ["Ge", 0.5209, 0.5155, 0.4423], ["Ge", 0.7346, 0.7159, 0.4565], ["Ge", 0.1325, 0.3718, 0.4108], ["Ge", 0.3939, 0.125, 0.4074], ["Ge", 0.1365, 0.8762, 0.4059], ["Ge", 0.3833, 0.622, 0.3988], ["Ge", 0.649, 0.3673, 0.4094], ["Ge", 0.8794, 0.1299, 0.4148], ["Ge", 0.6386, 0.8813, 0.4149], ["Ge", 0.872, 0.6238, 0.4051], ["Ge", 0.0008, 0.2497, 0.3649], ["Ge", 0.2588, 0.0042, 0.3621], ["Ge", 0.0017, 0.7532, 0.3625], ["Ge", 0.2486, 0.495, 0.3608], ["Ge", 0.5096, 0.2572, 0.3627], ["Ge", 0.7578, 0.0034, 0.3654], ["Ge", 0.5088, 0.7634, 0.3628], ["Ge", 0.7516, 0.4982, 0.3606], ["Ge", 0.125, 0.125, 0.3162], ["Ge", 0.375, 0.375, 0.3162], ["Ge", 0.125, 0.625, 0.3162], ["Ge", 0.375, 0.875, 0.3162], ["Ge", 0.625, 0.125, 0.3162], ["Ge", 0.875, 0.375, 0.3162], ["Ge", 0.625, 0.625, 0.3162], ["Ge", 0.875, 0.875, 0.3162], ["Ge", 0.0, 0.0, 0.271], ["Ge", 0.25, 0.25, 0.271], ["Ge", 0.0, 0.5, 0.271], ["Ge", 0.25, 0.75, 0.271], ["Ge", 0.5, 0.0, 0.271], ["Ge", 0.75, 0.25, 0.271], ["Ge", 0.5, 0.5, 0.271], ["Ge", 0.75, 0.75, 0.271], ["Ge", 0.125, 0.375, 0.2259], ["Ge", 0.375, 0.125, 0.2259], ["Ge", 0.125, 0.875, 0.2259], ["Ge", 0.375, 0.625, 0.2259], ["Ge", 0.625, 0.375, 0.2259], ["Ge", 0.875, 0.125, 0.2259], ["Ge", 0.625, 0.875, 0.2259], ["Ge", 0.875, 0.625, 0.2259], ["Ge", 0.0, 0.25, 0.1807], ["Ge", 0.25, 0.0, 0.1807], ["Ge", 0.0, 0.75, 0.1807], ["Ge", 0.25, 0.5, 0.1807], ["Ge", 0.5, 0.25, 0.1807], ["Ge", 0.75, 0.0, 0.1807], ["Ge", 0.5, 0.75, 0.1807], ["Ge", 0.75, 0.5, 0.1807], ["Ge", 0.125, 0.125, 0.1355], ["Ge", 0.375, 0.375, 0.1355], ["Ge", 0.125, 0.625, 0.1355], ["Ge", 0.375, 0.875, 0.1355], ["Ge", 0.625, 0.125, 0.1355], ["Ge", 0.875, 0.375, 0.1355], ["Ge", 0.625, 0.625, 0.1355], ["Ge", 0.875, 0.875, 0.1355], ["Ge", 0.9917, 0.003, 0.0854], ["Ge", 0.2453, 0.257, 0.0926], ["Ge", 0.9919, 0.5072, 0.09], ["Ge", 0.2432, 0.7616, 0.0888], ["Ge", 0.5043, 0.9939, 0.0902], ["Ge", 0.7483, 0.2557, 0.0864], ["Ge", 0.4962, 0.504, 0.0902], ["Ge", 0.7484, 0.752, 0.0895], ["Ge", 0.1249, 0.3855, 0.0477], ["Ge", 0.3699, 0.1265, 0.0531], ["Ge", 0.1211, 0.8853, 0.0373], ["Ge", 0.3781, 0.6422, 0.047], ["Ge", 0.6254, 0.392, 0.0421], ["Ge", 0.873, 0.1346, 0.0356], ["Ge", 0.6518, 0.8997, 0.0421], ["Ge", 0.8928, 0.6512, 0.043], ["Ge", 0.0287, 0.2549, 0.9956], ["Ge", 0.2402, 0.0397, 0.9986], ["Ge", 0.0461, 0.7561, 0.9767], ["Ge", 0.2325, 0.5355, 0.0043], ["Ge", 0.4908, 0.2491, 0.0084], ["Ge", 0.7302, 0.0831, 0.9765], ["Ge", 0.5273, 0.7525, 0.0046], ["Ge", 0.7507, 0.5325, 0.9991], ["Y", 0.9049, 0.7268, 0.6367], ["Y", 0.2002, 0.1801, 0.635], ["Hf", 0.888, 0.8756, 0.7455], ["O", 0.4919, 0.4327, 0.6569], ["Y", 0.8305, 0.5644, 0.5494], ["O", 0.9725, 0.9281, 0.6365], ["O", 0.5307, 0.9816, 0.7373], ["O", 0.4064, 0.2647, 0.9614], ["O", 0.6638, 0.0163, 0.8168], ["O", 0.7335, 0.455, 0.7006], ["O", 0.9167, 0.7156, 0.947], ["O", 0.6392, 0.0447, 0.6456], ["O", 0.8903, 0.5599, 0.7702], ["Y", 0.2316, 0.3268, 0.9288], ["Y", 0.1637, 0.5801, 0.6235], ["Hf", 0.0365, 0.8486, 0.8738], ["Y", 0.2704, 0.0922, 0.8366], ["O", 0.5678, 0.2177, 0.718], ["O", 0.007, 0.9264, 0.5022], ["O", 0.0004, 0.6738, 0.8622], ["Y", 0.5834, 0.4015, 0.7423], ["O", 0.1153, 0.6107, 0.9746], ["Y", 0.8911, 0.394, 0.6653], ["O", 0.2009, 0.8001, 0.8478], ["Y", 0.0639, 0.5702, 0.7344], ["O", 0.1036, 0.4579, 0.7976], ["O", 0.373, 0.4646, 0.8249], ["O", 0.7721, 0.2551, 0.641], ["Y", 0.549, 0.6084, 0.6248], ["O", 0.2082, 0.377, 0.6263], ["O", 0.3886, 0.211, 0.7922], ["O", 0.1854, 0.9002, 0.5596], ["O", 0.3875, 0.0312, 0.5881], ["O", 0.7453, 0.6265, 0.6085], ["Y", 0.1766, 0.8464, 0.7778], ["Y", 0.3631, 0.5821, 0.5376], ["Y", 0.98, 0.0936, 0.8211], ["O", 0.3263, 0.2414, 0.5064], ["O", 0.2906, 0.7396, 0.4995], ["O", 0.5904, 0.2094, 0.5768], ["O", 0.5484, 0.6855, 0.6949], ["O", 0.1845, 0.5281, 0.5525], ["Y", 0.4632, 0.1059, 0.9231], ["O", 0.3551, 0.6606, 0.6021], ["O", 0.1252, 0.1953, 0.7946], ["O", 0.1545, 0.1631, 0.9762], ["O", 0.7905, 0.181, 0.9383], ["O", 0.9977, 0.3723, 0.7251], ["Y", 0.5221, 0.607, 0.8337], ["O", 0.9787, 0.6754, 0.5733], ["O", 0.6377, 0.6411, 0.9768], ["O", 0.3202, 0.4825, 0.9613], ["O", 0.4124, 0.9724, 0.869], ["Y", 0.7466, 0.3431, 0.8981], ["Y", 0.7883, 0.2488, 0.5694], ["O", 0.8962, 0.1909, 0.7647], ["O", 0.1611, 0.1026, 0.4724], ["O", 0.1078, 0.0183, 0.8649], ["O", 0.2343, 0.0016, 0.6561], ["O", 0.1237, 0.8233, 0.9311], ["O", 0.527, 0.8393, 0.6193], ["O", 0.5803, 0.1323, 0.9848], ["O", 0.6381, 0.5551, 0.7831], ["O", 0.3815, 0.2172, 0.6615], ["Y", 0.731, 0.6319, 0.7291], ["O", 0.986, 0.8963, 0.8029], ["O", 0.2644, 0.8221, 0.7122], ["O", 0.0341, 0.3444, 0.9495], ["O", 0.6076, 0.6258, 0.469], ["O", 0.0101, 0.1894, 0.6654], ["Y", 0.9241, 0.3814, 0.7986], ["Y", 0.8397, 0.0728, 0.6546], ["Y", 0.5212, 0.3297, 0.5271], ["O", 0.4491, 0.7382, 0.7901], ["O", 0.8884, 0.2122, 0.5091], ["Y", 0.5734, 0.0035, 0.5813], ["O", 0.3905, 0.4418, 0.7366], ["Y", 0.4768, 0.5652, 0.933], ["O", 0.8566, 0.2086, 0.8527], ["O", 0.3159, 0.9838, 0.7817], ["O", 0.5139, 0.4891, 0.5659], ["O", 0.2225, 0.2581, 0.7162], ["Y", 0.6942, 0.1329, 0.7639], ["O", 0.9864, 0.5686, 0.6638], ["O", 0.8275, 0.0635, 0.5828], ["O", 0.571, 0.4537, 0.8867], ["O", 0.2376, 0.5485, 0.6881], ["O", 0.8015, 0.4711, 0.9505], ["O", 0.5996, 0.1969, 0.8862], ["O", 0.3235, 0.9917, 0.9545], ["Y", 0.0052, 0.0087, 0.5679], ["O", 0.6737, 0.6987, 0.8717], ["O", 0.644, 0.3015, 0.7972], ["Y", 0.7435, 0.064, 0.8775], ["Y", 0.2597, 0.3564, 0.7813], ["O", 0.1458, 0.7672, 0.6358], ["Y", 0.4962, 0.9172, 0.8029], ["O", 0.3368, 0.2229, 0.8822], ["Hf", 0.0502, 0.1982, 0.7286], ["O", 0.4282, 0.4614, 0.4832], ["Y", 0.0955, 0.7479, 0.5269], ["O", 0.8631, 0.4669, 0.8607], ["Hf", 0.3302, 0.3916, 0.6773], ["Y", 0.8277, 0.6505, 0.8287], ["O", 0.4607, 0.7638, 0.9535], ["Y", 0.9861, 0.5242, 0.9167], ["O", 0.8071, 0.7136, 0.5052], ["Y", 0.3224, 0.8566, 0.6141], ["O", 0.79, 0.0058, 0.7198], ["O", 0.3793, 0.6548, 0.8838], ["O", 0.6312, 0.1622, 0.4806], ["O", 0.2066, 0.6566, 0.773], ["O", 0.0531, 0.0075, 0.7284], ["Y", 0.746, 0.7882, 0.9256], ["O", 0.8656, 0.9014, 0.8837], ["O", 0.153, 0.4672, 0.8908], ["Y", 0.2101, 0.5925, 0.8423], ["O", 0.712, 0.3627, 0.5132], ["Y", 0.6121, 0.8825, 0.6845], ["Y", 0.0792, 0.3637, 0.5503], ["Y", 0.2901, 0.0511, 0.5317], ["Hf", 0.1193, 0.8903, 0.6807], ["Y", 0.3917, 0.1164, 0.7288], ["O", 0.4762, 0.9972, 0.5084], ["O", 0.9731, 0.4744, 0.502], ["O", 0.7893, 0.7887, 0.6899], ["Y", 0.5745, 0.244, 0.6479], ["O", 0.7771, 0.7765, 0.7767], ["O", 0.678, 0.9698, 0.9385], ["O", 0.1274, 0.1615, 0.5692], ["O", 0.0197, 0.7733, 0.7218], ["Y", 0.4938, 0.3087, 0.8434], ["Y", 0.368, 0.6631, 0.7303], ["O", 0.111, 0.644, 0.4627], ["O", 0.9219, 0.3962, 0.5862], ["Y", 0.3193, 0.8333, 0.9074]]}, "structure_after_r2scan_melt": {"lattice_angstrom": [[11.361, 0.0, 0.0], [0.0, 11.361, 0.0], [0.0, 0.0, 31.436]], "sites_fractional": [["Ge", 0.0182, 0.0253, 0.4592], ["Ge", 0.2571, 0.2091, 0.4615], ["Ge", 0.0317, 0.5217, 0.4492], ["Ge", 0.2527, 0.7356, 0.4453], ["Ge", 0.5281, 0.0216, 0.4483], ["Ge", 0.7451, 0.2457, 0.4669], ["Ge", 0.5032, 0.5302, 0.4486], ["Ge", 0.7256, 0.744, 0.4527], ["Ge", 0.1385, 0.3651, 0.4115], ["Ge", 0.385, 0.1289, 0.4065], ["Ge", 0.1235, 0.8819, 0.4106], ["Ge", 0.3777, 0.6236, 0.3982], ["Ge", 0.6299, 0.3764, 0.4137], ["Ge", 0.8752, 0.1392, 0.4127], ["Ge", 0.6347, 0.8806, 0.4035], ["Ge", 0.8791, 0.6316, 0.409], ["Ge", 0.0021, 0.2527, 0.3636], ["Ge", 0.2526, 0.0037, 0.3638], ["Ge", 0.0032, 0.7584, 0.3624], ["Ge", 0.2463, 0.4899, 0.3597], ["Ge", 0.5066, 0.26, 0.3625], ["Ge", 0.7618, 0.01, 0.3622], ["Ge", 0.503, 0.7596, 0.3596], ["Ge", 0.7494, 0.5024, 0.3647], ["Ge", 0.125, 0.125, 0.3162], ["Ge", 0.375, 0.375, 0.3162], ["Ge", 0.125, 0.625, 0.3162], ["Ge", 0.375, 0.875, 0.3162], ["Ge", 0.625, 0.125, 0.3162], ["Ge", 0.875, 0.375, 0.3162], ["Ge", 0.625, 0.625, 0.3162], ["Ge", 0.875, 0.875, 0.3162], ["Ge", 0.0, 0.0, 0.271], ["Ge", 0.25, 0.25, 0.271], ["Ge", 0.0, 0.5, 0.271], ["Ge", 0.25, 0.75, 0.271], ["Ge", 0.5, 0.0, 0.271], ["Ge", 0.75, 0.25, 0.271], ["Ge", 0.5, 0.5, 0.271], ["Ge", 0.75, 0.75, 0.271], ["Ge", 0.125, 0.375, 0.2259], ["Ge", 0.375, 0.125, 0.2259], ["Ge", 0.125, 0.875, 0.2259], ["Ge", 0.375, 0.625, 0.2259], ["Ge", 0.625, 0.375, 0.2259], ["Ge", 0.875, 0.125, 0.2259], ["Ge", 0.625, 0.875, 0.2259], ["Ge", 0.875, 0.625, 0.2259], ["Ge", 0.0, 0.25, 0.1807], ["Ge", 0.25, 0.0, 0.1807], ["Ge", 0.0, 0.75, 0.1807], ["Ge", 0.25, 0.5, 0.1807], ["Ge", 0.5, 0.25, 0.1807], ["Ge", 0.75, 0.0, 0.1807], ["Ge", 0.5, 0.75, 0.1807], ["Ge", 0.75, 0.5, 0.1807], ["Ge", 0.125, 0.125, 0.1355], ["Ge", 0.375, 0.375, 0.1355], ["Ge", 0.125, 0.625, 0.1355], ["Ge", 0.375, 0.875, 0.1355], ["Ge", 0.625, 0.125, 0.1355], ["Ge", 0.875, 0.375, 0.1355], ["Ge", 0.625, 0.625, 0.1355], ["Ge", 0.875, 0.875, 0.1355], ["Ge", 0.9988, 0.9962, 0.0845], ["Ge", 0.2439, 0.2634, 0.0912], ["Ge", 0.9804, 0.5167, 0.0914], ["Ge", 0.2525, 0.7479, 0.0888], ["Ge", 0.4908, 0.0103, 0.0892], ["Ge", 0.7541, 0.2488, 0.0886], ["Ge", 0.5038, 0.4925, 0.0926], ["Ge", 0.7483, 0.7497, 0.0919], ["Ge", 0.1143, 0.3974, 0.0497], ["Ge", 0.3714, 0.1495, 0.0445], ["Ge", 0.133, 0.8743, 0.035], ["Ge", 0.3826, 0.6178, 0.0467], ["Ge", 0.6407, 0.3865, 0.0466], ["Ge", 0.8802, 0.135, 0.0364], ["Ge", 0.621, 0.8783, 0.0494], ["Ge", 0.895, 0.6655, 0.0418], ["Ge", 0.0316, 0.2571, 0.9986], ["Ge", 0.2352, 0.0434, 0.9972], ["Ge", 0.0847, 0.7417, 0.9691], ["Ge", 0.2382, 0.5103, 0.0023], ["Ge", 0.5129, 0.2726, 0.9972], ["Ge", 0.7473, 0.0709, 0.9758], ["Ge", 0.5349, 0.7175, 0.0059], ["Ge", 0.7613, 0.5257, 0.0027], ["Y", 0.7464, 0.6377, 0.6198], ["Y", 0.0389, 0.4665, 0.6245], ["Hf", 0.3, 0.0251, 0.8846], ["O", 0.6821, 0.4493, 0.779], ["Y", 0.4959, 0.4695, 0.6514], ["O", 0.1664, 0.9616, 0.7514], ["O", 0.9043, 0.3349, 0.5933], ["O", 0.5079, 0.3621, 0.9482], ["O", 0.4809, 0.1569, 0.7609], ["O", 0.9133, 0.3756, 0.7654], ["O", 0.9583, 0.6843, 0.9414], ["O", 0.56, 0.042, 0.6722], ["O", 0.7242, 0.2002, 0.7627], ["Y", 0.124, 0.7142, 0.7938], ["Y", 0.7967, 0.9549, 0.5495], ["Hf", 0.2549, 0.7074, 0.8895], ["Y", 0.0644, 0.3768, 0.8093], ["O", 0.0999, 0.4799, 0.697], ["O", 0.6239, 0.1297, 0.4757], ["O", 0.0024, 0.3206, 0.9483], ["Y", 0.079, 0.0488, 0.8051], ["O", 0.4458, 0.3578, 0.816], ["Y", 0.7332, 0.2813, 0.6265], ["O", 0.8146, 0.9747, 0.7262], ["Y", 0.8419, 0.4639, 0.5436], ["O", 0.3489, 0.5528, 0.8925], ["O", 0.278, 0.3896, 0.9719], ["O", 0.3393, 0.2306, 0.5098], ["Y", 0.4339, 0.186, 0.6563], ["O", 0.9228, 0.5936, 0.5854], ["O", 0.1018, 0.6587, 0.8644], ["O", 0.6379, 0.2745, 0.5545], ["O", 0.455, 0.7917, 0.5834], ["O", 0.428, 0.3198, 0.6014], ["Y", 0.4902, 0.851, 0.8287], ["Y", 0.2627, 0.5963, 0.5309], ["Y", 0.5075, 0.9423, 0.9421], ["O", 0.6125, 0.9704, 0.5701], ["O", 0.988, 0.8239, 0.6705], ["O", 0.4056, 0.0649, 0.5962], ["O", 0.3985, 0.6301, 0.6731], ["O", 0.1589, 0.4668, 0.564], ["Y", 0.7312, 0.029, 0.8738], ["O", 0.6445, 0.5677, 0.6855], ["O", 0.7999, 0.4547, 0.9551], ["O", 0.1247, 0.1401, 0.9738], ["O", 0.6636, 0.2133, 0.8598], ["O", 0.9529, 0.6693, 0.7544], ["Y", 0.1743, 0.2681, 0.7003], ["O", 0.5908, 0.661, 0.4655], ["O", 0.7197, 0.9812, 0.0253], ["O", 0.1468, 0.825, 0.9245], ["O", 0.5294, 0.0017, 0.8775], ["Y", 0.9871, 0.4913, 0.9112], ["Y", 0.5164, 0.1351, 0.5412], ["O", 0.6842, 0.953, 0.8094], ["O", 0.3968, 0.5673, 0.5884], ["O", 0.8062, 0.1632, 0.9303], ["O", 0.8394, 0.8256, 0.5965], ["O", 0.1836, 0.6126, 0.9612], ["O", 0.9571, 0.98, 0.5086], ["O", 0.6004, 0.1553, 0.9707], ["O", 0.5413, 0.6711, 0.8512], ["O", 0.3426, 0.872, 0.6489], ["Y", 0.5289, 0.3531, 0.7479], ["O", 0.1394, 0.0592, 0.8709], ["O", 0.1812, 0.7108, 0.7269], ["O", 0.9473, 0.1985, 0.8346], ["O", 0.0973, 0.9583, 0.6102], ["O", 0.3576, 0.192, 0.8859], ["Y", 0.8973, 0.203, 0.7298], ["Y", 0.6369, 0.0366, 0.7458], ["Y", 0.2521, 0.305, 0.5728], ["O", 0.4536, 0.5528, 0.7537], ["O", 0.1547, 0.0941, 0.4753], ["Y", 0.8144, 0.9282, 0.6573], ["O", 0.2831, 0.1095, 0.6911], ["Y", 0.2985, 0.3599, 0.9072], ["O", 0.8922, 0.4574, 0.8534], ["O", 0.5787, 0.3042, 0.6786], ["O", 0.8257, 0.0779, 0.6109], ["O", 0.3539, 0.3629, 0.6993], ["Y", 0.3497, 0.0155, 0.751], ["O", 0.8906, 0.5877, 0.6667], ["O", 0.4265, 0.5056, 0.4983], ["O", 0.3442, 0.0198, 0.821], ["O", 0.6591, 0.4567, 0.6123], ["O", 0.6352, 0.6119, 0.9813], ["O", 0.6466, 0.4691, 0.8802], ["O", 0.33, 0.0244, 0.9523], ["Y", 0.0281, 0.7656, 0.5993], ["O", 0.2092, 0.5123, 0.7891], ["O", 0.6835, 0.5837, 0.5472], ["Y", 0.992, 0.1609, 0.9021], ["Y", 0.8057, 0.4933, 0.7219], ["O", 0.6404, 0.8155, 0.655], ["Y", 0.7115, 0.5917, 0.8289], ["O", 0.1288, 0.3746, 0.8771], ["Hf", 0.0328, 0.6645, 0.6974], ["O", 0.2108, 0.7608, 0.5697], ["Y", 0.0101, 0.1566, 0.609], ["O", 0.8101, 0.7481, 0.848], ["Hf", 0.322, 0.7097, 0.6214], ["Y", 0.6874, 0.318, 0.9211], ["O", 0.4772, 0.7544, 0.9543], ["Y", 0.3903, 0.5457, 0.8183], ["O", 0.3399, 0.7585, 0.492], ["Y", 0.2758, 0.54, 0.7208], ["O", 0.0124, 0.8699, 0.8137], ["O", 0.3651, 0.8553, 0.8893], ["O", 0.4612, 0.9758, 0.4978], ["O", 0.0965, 0.2199, 0.7629], ["O", 0.028, 0.1176, 0.6809], ["Y", 0.9625, 0.8099, 0.882], ["O", 0.9127, 0.9892, 0.8889], ["O", 0.3055, 0.7268, 0.8265], ["Y", 0.5497, 0.703, 0.7209], ["O", 0.1446, 0.6535, 0.6398], ["Y", 0.8315, 0.8257, 0.7821], ["Y", 0.5466, 0.4486, 0.5543], ["Y", 0.5253, 0.7991, 0.5199], ["Hf", 0.5138, 0.9212, 0.6246], ["Y", 0.1421, 0.959, 0.6811], ["O", 0.7178, 0.8282, 0.5011], ["O", 0.9578, 0.4645, 0.4921], ["O", 0.6949, 0.7002, 0.7656], ["Y", 0.2401, 0.9791, 0.5663], ["O", 0.4906, 0.8801, 0.7555], ["O", 0.6984, 0.9535, 0.941], ["O", 0.1427, 0.2977, 0.6323], ["O", 0.1572, 0.1444, 0.564], ["Y", 0.7832, 0.3172, 0.8168], ["Y", 0.4867, 0.1784, 0.833], ["O", 0.1481, 0.6261, 0.4718], ["O", 0.8405, 0.3241, 0.6827], ["Y", 0.5336, 0.5788, 0.9165]]}, "structure_after_r2scan": {"lattice_angstrom": [[11.361, 0.0, 0.0], [0.0, 11.361, 0.0], [0.0, 0.0, 31.436]], "sites_fractional": [["Ge", 0.0136, 0.0266, 0.4592], ["Ge", 0.2581, 0.2086, 0.4614], ["Ge", 0.0331, 0.5167, 0.4481], ["Ge", 0.2498, 0.7278, 0.4485], ["Ge", 0.5298, 0.014, 0.4461], ["Ge", 0.7389, 0.2394, 0.4659], ["Ge", 0.5048, 0.521, 0.4494], ["Ge", 0.7245, 0.7344, 0.4518], ["Ge", 0.1427, 0.3631, 0.4116], ["Ge", 0.3815, 0.121, 0.4058], ["Ge", 0.1221, 0.8798, 0.4135], ["Ge", 0.3744, 0.6211, 0.3999], ["Ge", 0.6306, 0.3695, 0.4127], ["Ge", 0.8714, 0.1347, 0.4121], ["Ge", 0.636, 0.8731, 0.4023], ["Ge", 0.8802, 0.6256, 0.4089], ["Ge", 0.0024, 0.2502, 0.3642], ["Ge", 0.2485, 0.9963, 0.363], ["Ge", 0.0012, 0.7559, 0.3634], ["Ge", 0.2472, 0.4919, 0.3601], ["Ge", 0.5025, 0.2565, 0.3626], ["Ge", 0.7601, 0.0067, 0.3614], ["Ge", 0.5014, 0.7528, 0.3595], ["Ge", 0.749, 0.4981, 0.3639], ["Ge", 0.125, 0.125, 0.3162], ["Ge", 0.375, 0.375, 0.3162], ["Ge", 0.125, 0.625, 0.3162], ["Ge", 0.375, 0.875, 0.3162], ["Ge", 0.625, 0.125, 0.3162], ["Ge", 0.875, 0.375, 0.3162], ["Ge", 0.625, 0.625, 0.3162], ["Ge", 0.875, 0.875, 0.3162], ["Ge", 0.0, 0.0, 0.271], ["Ge", 0.25, 0.25, 0.271], ["Ge", 0.0, 0.5, 0.271], ["Ge", 0.25, 0.75, 0.271], ["Ge", 0.5, 0.0, 0.271], ["Ge", 0.75, 0.25, 0.271], ["Ge", 0.5, 0.5, 0.271], ["Ge", 0.75, 0.75, 0.271], ["Ge", 0.125, 0.375, 0.2259], ["Ge", 0.375, 0.125, 0.2259], ["Ge", 0.125, 0.875, 0.2259], ["Ge", 0.375, 0.625, 0.2259], ["Ge", 0.625, 0.375, 0.2259], ["Ge", 0.875, 0.125, 0.2259], ["Ge", 0.625, 0.875, 0.2259], ["Ge", 0.875, 0.625, 0.2259], ["Ge", 0.0, 0.25, 0.1807], ["Ge", 0.25, 0.0, 0.1807], ["Ge", 0.0, 0.75, 0.1807], ["Ge", 0.25, 0.5, 0.1807], ["Ge", 0.5, 0.25, 0.1807], ["Ge", 0.75, 0.0, 0.1807], ["Ge", 0.5, 0.75, 0.1807], ["Ge", 0.75, 0.5, 0.1807], ["Ge", 0.125, 0.125, 0.1355], ["Ge", 0.375, 0.375, 0.1355], ["Ge", 0.125, 0.625, 0.1355], ["Ge", 0.375, 0.875, 0.1355], ["Ge", 0.625, 0.125, 0.1355], ["Ge", 0.875, 0.375, 0.1355], ["Ge", 0.625, 0.625, 0.1355], ["Ge", 0.875, 0.875, 0.1355], ["Ge", 0.9949, 0.9984, 0.084], ["Ge", 0.2463, 0.2582, 0.0915], ["Ge", 0.9884, 0.5081, 0.091], ["Ge", 0.2504, 0.7516, 0.0876], ["Ge", 0.489, 0.0066, 0.0894], ["Ge", 0.7563, 0.2456, 0.0885], ["Ge", 0.504, 0.4944, 0.0918], ["Ge", 0.7564, 0.7437, 0.09], ["Ge", 0.1192, 0.387, 0.0496], ["Ge", 0.3708, 0.1483, 0.0425], ["Ge", 0.1245, 0.8691, 0.036], ["Ge", 0.3799, 0.6156, 0.0468], ["Ge", 0.637, 0.3806, 0.0464], ["Ge", 0.8781, 0.136, 0.0352], ["Ge", 0.6197, 0.8707, 0.0504], ["Ge", 0.8962, 0.6432, 0.0388], ["Ge", 0.0301, 0.2536, 0.9975], ["Ge", 0.2286, 0.0369, 0.0003], ["Ge", 0.0621, 0.7251, 0.9735], ["Ge", 0.2397, 0.5043, 0.0029], ["Ge", 0.5086, 0.2739, 0.997], ["Ge", 0.7368, 0.0687, 0.9774], ["Ge", 0.5339, 0.7086, 0.0055], ["Ge", 0.7579, 0.5124, 0.0008], ["Y", 0.7429, 0.6029, 0.6215], ["Y", 0.0389, 0.4329, 0.6258], ["Hf", 0.2867, 0.0121, 0.8893], ["O", 0.6653, 0.4129, 0.7772], ["Y", 0.4908, 0.4449, 0.6548], ["O", 0.1651, 0.9238, 0.7568], ["O", 0.9084, 0.2993, 0.5898], ["O", 0.5057, 0.3644, 0.9489], ["O", 0.4788, 0.1405, 0.7676], ["O", 0.9006, 0.3423, 0.7594], ["O", 0.9482, 0.6629, 0.9405], ["O", 0.5711, 0.02, 0.6714], ["O", 0.7403, 0.1603, 0.7643], ["Y", 0.1238, 0.725, 0.7919], ["Y", 0.8038, 0.9277, 0.5491], ["Hf", 0.2399, 0.7004, 0.8937], ["Y", 0.0514, 0.3727, 0.8049], ["O", 0.0948, 0.4471, 0.6998], ["O", 0.6218, 0.1199, 0.4752], ["O", 0.0055, 0.3122, 0.9461], ["Y", 0.0836, 0.0385, 0.8096], ["O", 0.4099, 0.3471, 0.8236], ["Y", 0.7447, 0.2362, 0.6172], ["O", 0.8076, 0.9436, 0.7264], ["Y", 0.8484, 0.436, 0.5426], ["O", 0.3385, 0.547, 0.894], ["O", 0.2759, 0.3864, 0.9702], ["O", 0.3428, 0.2205, 0.5104], ["Y", 0.4452, 0.1652, 0.6621], ["O", 0.9234, 0.5582, 0.588], ["O", 0.0936, 0.6575, 0.8636], ["O", 0.6326, 0.2443, 0.5562], ["O", 0.4356, 0.7856, 0.5843], ["O", 0.4271, 0.2968, 0.608], ["Y", 0.4798, 0.8338, 0.8309], ["Y", 0.2651, 0.5667, 0.5313], ["Y", 0.4959, 0.9249, 0.9429], ["O", 0.6127, 0.9445, 0.5691], ["O", 0.9681, 0.7745, 0.6726], ["O", 0.415, 0.0432, 0.6005], ["O", 0.394, 0.6126, 0.6748], ["O", 0.1665, 0.4343, 0.5661], ["Y", 0.7175, 0.0171, 0.875], ["O", 0.6348, 0.5515, 0.6841], ["O", 0.797, 0.4423, 0.9525], ["O", 0.1177, 0.1291, 0.9752], ["O", 0.6526, 0.2004, 0.8597], ["O", 0.95, 0.6585, 0.7605], ["Y", 0.1742, 0.2417, 0.7016], ["O", 0.5918, 0.6499, 0.4662], ["O", 0.7079, 0.98, 0.0268], ["O", 0.1281, 0.811, 0.9298], ["O", 0.5145, 0.9897, 0.8783], ["Y", 0.9697, 0.4797, 0.9067], ["Y", 0.5083, 0.1112, 0.54], ["O", 0.671, 0.9302, 0.8119], ["O", 0.3993, 0.5451, 0.5892], ["O", 0.7984, 0.157, 0.9305], ["O", 0.8373, 0.7919, 0.5956], ["O", 0.173, 0.6071, 0.9644], ["O", 0.9481, 0.9766, 0.5065], ["O", 0.5978, 0.1587, 0.9713], ["O", 0.532, 0.6559, 0.8509], ["O", 0.3037, 0.8475, 0.6473], ["Y", 0.4941, 0.3402, 0.7556], ["O", 0.124, 0.037, 0.8774], ["O", 0.1632, 0.6984, 0.7224], ["O", 0.9458, 0.1777, 0.8352], ["O", 0.081, 0.9151, 0.6152], ["O", 0.345, 0.1775, 0.8922], ["Y", 0.9053, 0.1581, 0.7299], ["Y", 0.634, 0.0147, 0.7481], ["Y", 0.2536, 0.2681, 0.5756], ["O", 0.4402, 0.5403, 0.7564], ["O", 0.1356, 0.1186, 0.4756], ["Y", 0.8124, 0.8958, 0.6578], ["O", 0.2951, 0.0896, 0.695], ["Y", 0.283, 0.3542, 0.9042], ["O", 0.8822, 0.4372, 0.847], ["O", 0.5781, 0.2983, 0.6916], ["O", 0.8289, 0.0452, 0.6099], ["O", 0.3454, 0.3486, 0.7025], ["Y", 0.341, 0.9997, 0.7545], ["O", 0.878, 0.5308, 0.671], ["O", 0.4366, 0.488, 0.4996], ["O", 0.32, 0.0169, 0.8247], ["O", 0.6609, 0.4177, 0.6174], ["O", 0.635, 0.6036, 0.9808], ["O", 0.6406, 0.4585, 0.8798], ["O", 0.3205, 0.0027, 0.9559], ["Y", 0.0227, 0.727, 0.6011], ["O", 0.193, 0.5126, 0.7868], ["O", 0.6887, 0.5475, 0.551], ["Y", 0.9799, 0.1423, 0.9035], ["Y", 0.7594, 0.4081, 0.7114], ["O", 0.6408, 0.7897, 0.6521], ["Y", 0.7047, 0.5694, 0.8261], ["O", 0.1178, 0.3779, 0.8723], ["Hf", 0.0059, 0.619, 0.7036], ["O", 0.2022, 0.7255, 0.57], ["Y", 0.02, 0.1124, 0.614], ["O", 0.8102, 0.7174, 0.8481], ["Hf", 0.3114, 0.6777, 0.6231], ["Y", 0.6775, 0.3085, 0.9204], ["O", 0.4747, 0.7381, 0.9538], ["Y", 0.3673, 0.5388, 0.8203], ["O", 0.3406, 0.7364, 0.4946], ["Y", 0.2636, 0.5292, 0.72], ["O", 0.9971, 0.864, 0.8156], ["O", 0.3509, 0.8436, 0.8929], ["O", 0.4689, 0.9567, 0.4949], ["O", 0.1029, 0.1989, 0.7657], ["O", 0.0362, 0.0725, 0.6838], ["Y", 0.9536, 0.796, 0.8835], ["O", 0.8944, 0.9716, 0.8919], ["O", 0.296, 0.7236, 0.8286], ["Y", 0.547, 0.6845, 0.7217], ["O", 0.1435, 0.6144, 0.6413], ["Y", 0.8224, 0.8077, 0.7847], ["Y", 0.5462, 0.4234, 0.5571], ["Y", 0.5206, 0.7831, 0.52], ["Hf", 0.5239, 0.9036, 0.6221], ["Y", 0.134, 0.8955, 0.6866], ["O", 0.7173, 0.8112, 0.5011], ["O", 0.9614, 0.463, 0.4921], ["O", 0.6819, 0.6858, 0.7684], ["Y", 0.2492, 0.9294, 0.5818], ["O", 0.4759, 0.8647, 0.7575], ["O", 0.684, 0.9533, 0.9428], ["O", 0.1365, 0.2655, 0.6339], ["O", 0.1716, 0.0982, 0.5719], ["Y", 0.781, 0.2874, 0.8138], ["Y", 0.4686, 0.1667, 0.8388], ["O", 0.1505, 0.6122, 0.4713], ["O", 0.8378, 0.2544, 0.6776], ["Y", 0.5277, 0.5665, 0.9161]]}, "definitions": "The barrier for holes is the channel's valence edge less the insulator's, and that for electrons is the insulator's conduction edge less the channel's. By our own rule, the glass's valence edge passes over one filled level for every 20 anions, which in oxides usually puts it 0.2 to 0.7 eV under the highest, and with nitrogen can put it further. Its conduction edge passes over up to as many empty levels that are spread over fewer than ten atoms.", "run_times": ["r²SCAN and HSE06 on the channel's crystal in our DFT code (8 atoms): 44 s on 16 vCPUs (Intel Xeon).", "melt, quench and vibrations of the glass with PET-MAD, 6 runs (102 atoms): 1,525 to 1,653 s each on 4 vCPUs (AMD EPYC).", "r²SCAN relaxation of the glass in our DFT code, 6 runs (102 atoms): 103 to 610 s each on 16 vCPUs (AMD EPYC, Intel Xeon).", "levels of the glass in our DFT code, once with HSE06 and twice with dielectric-dependent PBE0, 6 runs (102 atoms): 237 to 523 s each on 16 vCPUs (AMD EPYC).", "melt and quench of the insulator on the channel with PET-MAD, 4 runs (224 atoms): 801 to 3,986 s each on 16 vCPUs (AMD EPYC, Intel Xeon).", "r²SCAN dynamics of the stack in our DFT code, 156 runs (224 atoms): 740 to 5,703 s each on 16 vCPUs (AMD EPYC, Intel Xeon).", "r²SCAN relaxation of the stack in our DFT code, 8 runs (224 atoms): 270 to 1,154 s each on 16 vCPUs (AMD EPYC, Intel Xeon)."]}